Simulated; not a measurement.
{"property": "binding energies and charge levels of a defect pair", "host": "zinc-blende ZnTe", "formula": "ZnTe", "space_group": "F-43m", "defect": "Al on a site of Zn next to a vacancy of Zn", "symbol": "Al_Zn–v_Zn", "method": "The defects' values and the gaps are calculated by DFT, and not measured. The main ones are the hybrid HSE06's, with r²SCAN's beside them where those were obtained. The program is the DFT code (and for some runs version 0.2.0), a plane-wave PAW code, at 420 eV, with one mean-value k-point in each supercell. In every functional the cell is held at r²SCAN's lattice, and the host's sites and the distances between them are r²SCAN's. At each charge r²SCAN relaxed many starts in the small cell (sites, bonds made or broken, spins and random moves), and the best of those in the main cell. HSE06 then relaxed the best few at the charges that might be stable, with further starts where a carrier might settle on one atom. Charged cells have Kumagai and Oba's correction (Phys. Rev. B 89, 195205), by our own code, with the static permittivity. Band edges are the perfect crystal's in the same functional, a hybrid's from a coarse mesh plus r²SCAN's change to a fine one, and they aren't shifted to the measured gap. As a check of the size, r²SCAN's lowest structures were relaxed again in the large cell. There is no spin–orbit coupling, dispersion term or vibrational energy. Each run's spin is collinear and fixed. Open shells with no net spin were tried only on dangling bonds in a covalent crystal, or where some moments had turned over by themselves. Holes on separate anions were mostly tried only with parallel spins, so their net spin is undecided.", "known_error": "Against 60 measured levels of pairs, most of them in Si and none a deep one in an oxide, this method's HSE06 missed by 0.09 eV on average and by at most 0.42, so close levels or spins may be in the wrong order, and 14 of the 60 came out metastable or at or beyond a band's edge. Against 18 measured binding energies HSE06 missed by 0.21 eV on average and by at most 0.74, nearly always binding too strongly. Other functionals' values weren't checked against measurements. Levels in wide-gap oxides and nitrides are probably less sure, since they move with the share of exact exchange. The large cell moved about 95% of r²SCAN's levels and bindings by 0.09 eV or less, though it tends to move a layered host's further. Searching 61 defects again, with three times the random moves, found a lower state in HSE06 for 5 of them, by 0.2 to 0.5 eV, and at 7 of 183 stable charges.", "definitions": "The two parts are nearest neighbours of their kinds of site, and an interstitial lies beside its partner or on an atom beside it. A binding energy is the separate parts' energy less the pair's, so it's positive where they attract. At a fixed charge the parts share it in the cheapest way that their counted states allow, which may leave a hole (h⁺) or an electron (e⁻) to the crystal. At a given Fermi level each has its own stable charge, and electrons come and go at that level. A neutral defect is the lowest of its neutral state and its charged ones with their carriers given to the crystal, at the band's edge or self-trapped. Each charge has the lowest sites, shape and spin that were found for it, so a level may join states on unlike sites. Levels are thermodynamic. Stable charges, structures and unlabelled values are HSE06's. A level at or just beyond an edge is of a localised state, and may lie inside the real gap, above all where HSE06's is too narrow. Another functional's values are for the same charges, from its own valence band, and may lie outside its own gap. They're left out where no such state was obtained in it, or its lowest isn't counted. A state isn't counted if a carrier has over 30% of its weight spread on the far half of the atoms, so shallow, hydrogen-like levels are missing, and such a donor or acceptor shows as charged across the gap. Nor is one in which the host breaks down at an extreme charge, by joining its anions with more holes than the parts bring or by further atoms leaving their sites, though most that have a milder charge's shape do count, as do most pairs with v_O at +2. Such states weren't searched in full. A state's energy is its cell's less the perfect cell's, with its electrons exchanged at the valence band's top and no reservoir for its atoms. Its nearest atoms are in Å from its middle. An atom's moment is the spin in its share of the cell, which can be a neighbour's dangling bond's. A small v is a vacancy.", "notes_with_values_in_HSE06_unless_they_name_another_method": ["Some of these results are doubtful; see the notes after them."], "band_gap_eV": {"HSE06": 2.24, "r2SCAN": 1.79}, "binding_energies": {"at_fixed_charge": [{"reaction": "Al_Zn(+1) + v_Zn(-1) → Al_Zn–v_Zn(0)", "binding_eV": {"HSE06": 0.46}}, {"reaction": "Al_Zn(+1) + v_Zn(-2) → Al_Zn–v_Zn(-1)", "binding_eV": {"HSE06": 0.7, "r2SCAN": 0.68, "r2SCAN_in_the_large_cell": 0.67}}], "by_fermi_level_in_HSE06": [{"fermi_level": "the valence band's top", "reaction": "Al_Zn(+1) + v_Zn(0) + e⁻ → Al_Zn–v_Zn(0)", "binding_eV": {"HSE06": 0.17}}, {"fermi_level": "mid-gap", "reaction": "Al_Zn(+1) + v_Zn(-2) → Al_Zn–v_Zn(-1)", "binding_eV": {"HSE06": 0.7}}, {"fermi_level": "the conduction band's bottom", "reaction": "Al_Zn(+1) + v_Zn(-2) → Al_Zn–v_Zn(-1)", "binding_eV": {"HSE06": 0.7}}], "between_neutral_defects_in_HSE06": {"binding_eV": {"HSE06": 2.41}, "with_their_carriers_in_the_crystal": ["Al_Zn(+1)"]}, "further_apart_in_r2SCAN": {"charge": -1, "about": "Some pairings beyond nearest neighbours, on the nearest pair's kinds of site, each relaxed once at its spin, with no search. A negative energy means that it's bound more strongly.", "pairings": [{"sites_apart_Å": 6.11, "energy_above_the_nearest_pair_eV": {"r2SCAN": 0.19}}]}}, "stable_charges_in_HSE06": [0, -1], "charge_transition_levels": [{"transition": "(0/-1)", "above_valence_band_eV": {"HSE06": 0.22}, "below_conduction_band_in_HSE06_eV": 2.02}], "parts_alone": {"Al_Zn": {"stable_charges_in_HSE06": [1], "charge_transition_levels": [], "levels_at_or_just_beyond_an_edge_in_HSE06": [{"transition": "(+1/-1)", "above_valence_band_eV": {"HSE06": 2.27, "r2SCAN": 1.94, "r2SCAN_in_the_large_cell": 1.94}, "below_conduction_band_in_HSE06_eV": -0.03}]}, "v_Zn": {"stable_charges_in_HSE06": [0, -1, -2], "charge_transition_levels": [{"transition": "(0/-1)", "above_valence_band_eV": {"HSE06": 0.29, "r2SCAN": 0.15, "r2SCAN_in_the_large_cell": 0.13}, "below_conduction_band_in_HSE06_eV": 1.95}, {"transition": "(-1/-2)", "above_valence_band_eV": {"HSE06": 0.46, "r2SCAN": 0.34, "r2SCAN_in_the_large_cell": 0.33}, "below_conduction_band_in_HSE06_eV": 1.78}]}}, "states": [{"method": "HSE06", "charge": 1, "stable_for_fermi_levels_eV": null, "net_spin_μB": 2, "structure": "One Al lies on a 4-fold site of Zn, with 4 Te at 2.59 to 2.65 Å. A 4-fold site of Zn is empty, 4.28 Å from the Al. Its largest moments, in μB, are 0.35 on Te, 0.30 on Te and 0.28 on Te.", "energy_eV": {"HSE06": 6102.289}, "of_which_Kumagai_Oba_correction_eV": 0.027}, {"method": "HSE06", "charge": 0, "stable_for_fermi_levels_eV": [0.0, 0.22], "net_spin_μB": 1, "structure": "One Al lies on a 4-fold site of Zn, with 4 Te at 2.58 to 2.66 Å. A 4-fold site of Zn is empty, 4.27 Å from the Al. Its largest moments, in μB, are 0.29 on Te and 0.16 on Te.", "energy_eV": {"HSE06": 6102.288}, "of_which_Kumagai_Oba_correction_eV": 0, "nearest_atoms": ["Al -1.51 1.51 -0.04", "Te 2.91 -2.94 -1.36", "Te 2.92 -0.12 1.49", "Te 0.05 -0.07 -1.35", "Te 0.10 -2.95 1.50", "Te -3.08 3.07 -1.48", "Te -0.03 3.04 1.55", "Te -3.05 0.04 1.55"]}, {"method": "HSE06", "charge": -1, "stable_for_fermi_levels_eV": [0.22, 2.24], "net_spin_μB": 0, "structure": "One Al lies on a 4-fold site of Zn, with 4 Te at 2.58 to 2.65 Å. A 4-fold site of Zn is empty, 4.27 Å from the Al.", "energy_eV": {"HSE06": 6102.506}, "of_which_Kumagai_Oba_correction_eV": 0.143, "nearest_atoms": ["Al -1.51 -1.51 0.03", "Te 0.11 2.93 -1.43", "Te 2.93 0.11 -1.44", "Te 2.92 2.92 1.38", "Te 0.05 0.05 1.37", "Te -3.08 -3.08 1.49", "Te -3.04 -0.03 -1.55", "Te -0.03 -3.04 -1.55"]}], "search": {"charges_tried": [-3, -2, -1, 0, 1, 2, 3], "r2SCAN_relaxations_in_the_small_cell": 426, "r2SCAN_relaxations_in_the_main_cell": 36, "HSE06_relaxations": 10}, "host_crystal": {"lattice": "relaxed in r²SCAN", "primitive_cell_Å": ["3.0569 -3.0569 0.0000", "-3.0569 0.0000 -3.0569", "3.0569 3.0569 0.0000"], "atoms_Å": ["Zn 0.0000 0.0000 0.0000", "Te 1.5284 -1.5284 -1.5284"], "static_permittivity_in_r2SCAN_xx_yy_zz": [10.5, 10.5, 10.5], "supercells": {"small": {"atoms": 64, "nearest_image_Å": 12.2}, "main": {"atoms": 216, "nearest_image_Å": 18.3, "matrix": [[-3, -6, -3], [-3, 0, 3], [-3, 0, -3]], "k_point": [0.23, -0.23, -0.25]}, "large": {"atoms": 384, "nearest_image_Å": 24.5}}}, "notes_on_the_results": {"notes_with_values_in_HSE06_unless_they_name_another_method": ["v_Zn(0) has another spin within 0.1 eV, so its spin is undecided."]}, "run_times": ["search of many r²SCAN relaxations, four at a time, in the small cell, 12 runs (63 to 64 atoms): 1,611 to 7,186 s each on 16 vCPUs (AMD EPYC).", "r²SCAN relaxation, in the main cell, 38 runs: 6 to 19 s each on one H100.", "HSE06 band edges, in the primitive cell (2 atoms): 12 s on 32 vCPUs (AMD EPYC).", "r²SCAN band edges, in the primitive cell, 2 runs (2 atoms): 6 to 27 s each on 32 vCPUs (AMD EPYC).", "HSE06 relaxation, in the main cell, 11 runs: 19 to 80 s each on one H100.", "r²SCAN relaxation, in the large cell, 4 runs: 12 to 36 s each on one H100."]}